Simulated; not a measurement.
{"formula": "Ag4Ru6O19", "space_group": "I23", "property": "magnetic ground state among collinear orders", "method": {"name": "r²SCAN", "program": "dft", "known_error": "On oxides and halides that come out as metals without a U in our tests, it told rightly whether a magnet has a net moment or is an antiferromagnet in 25 of 44, and gave moments to 32 of 38 that have no magnetic order. Its competing phases and elements may have used any of our builds. Put on one zero, their energies agreed within 0.13 meV per atom in nine of ten, but about one magnetic run in fifty ended in another state."}, "notes": ["The moments are spins alone, and a site's is that within a sphere whose radius is about 0.4 of its atom's shortest bond. That holds only a third to three quarters of a 4d or 5d ion's spin.", "A label such as O1 counts that element's sites, in the structure's order.", "Without a U, r²SCAN can turn an insulating oxide or halide with moments into a metal.", "r²SCAN can give a metal moments that are too large, or that the real one lacks, and can choose the wrong order."], "caution": "Some of these results are doubtful; see the notes after them.", "values": {"magnetic_order": "ferrimagnetic", "kind_of_order_is_decided_in_this_method": true, "net_moment_μB_per_formula_unit": 1.32, "magnetisation_T": 0.041, "site_moments_μB": {"Ag": [0.21, 0.13], "Ru": [0.94, -0.94], "O1": 0.58, "O2": [0.04, -0.04], "O3": [0.1, -0.1, 0.06, -0.06]}, "spin_polarisation_at_fermi_level_percent": -48, "list_of_orders": [{"order": "the ground state's order (spins opposed in all of the Ru–Ru pairs at 3.01 Å and half at 3.36 Å)", "energy_meV_per_magnetic_atom": -85}, {"order": "spins opposed in all of the Ru–Ru pairs at 3.01 Å (0.9 μB on only 1/3 of the Ru and 0.4 μB on O)", "energy_meV_per_magnetic_atom": -27}, {"order": "another order (0.1 μB on Ru and 0.4 μB on O)", "energy_meV_per_magnetic_atom": -0.5}, {"order": "parallel spins on O1 (0.1 μB on Ru and 0.4 μB on O)", "energy_meV_per_magnetic_atom": 0}]}, "structure": {"cell": {"a": 9.049}, "sites": [["Ag", "8c", 0.1389, 0.1389, 0.1389], ["Ru", "12e", 0.1657, 0.5, 0], ["O", "2a", 0, 0, 0], ["O", "12d", 0.3666, 0, 0], ["O", "24f", 0.0124, 0.2866, 0.3307]], "relaxed_in": "r²SCAN", "starting_structure": "a calculated one from the Alexandria database"}, "ground_state": {"method": "r²SCAN", "program": "dft", "energy_above_hull_meV_per_atom": 93}, "notes_on_the_results": {"notes": ["By their coarse meshes of k-points, the list's energies can be several meV off.", "The polarisation is averaged over about 0.1 eV, and is negative since it favours the minority spin.", "Spins are opposed in all of the Ru–Ru pairs at 3.00 Å and in half at 3.38 Å. The pairs that O bridges at over 140° are Ag–O–Ru at 4.46 Å (147°), all parallel.", "This is the lowest state found from 84 collinear starts. The list's distances and energies, per Ru, are from rougher runs with fewer k-points, on the structure relaxed from parallel spins. With the two compared states relaxed and with the full k-points, this state lies 93 meV per Ru below parallel spins. The list leaves out further states, from −56 up.", "In its magnetic order, a distortion shifts atoms by up to 0.07 Å, which is averaged out in the structure that is given.", "It isn't a half-metal: the minority spin has a gap of 0.21 eV, but the Fermi level lies 0.30 eV below it.", "The ground state leaves out spin–orbit coupling, which is strong on Ru, and can change or remove the moments, and with them the order and any gap."]}}